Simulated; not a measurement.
{"formula": "CuMnFeTe4", "space_group": "P4_122", "property": "Bader charges", "method": {"name": "r²SCAN, with Bader's analysis of the density", "program": "our DFT code", "known_error": "In our tests on over 100 crystals, our DFT code's and VASP's mean charges of an element differed by 0.01 e in the median, and by about 0.3 e at most, in perchlorates, where our DFT code's match a calculation with all the electrons."}, "notes": ["Sites are numbered by element in the order of the structure's list, and are given only where an element's atoms differ by 0.05 e or more.", "A Bader charge is not an oxidation state: in a salt it's usually smaller, and in an alloy it also counts how the atoms share the space.", "Our own script averages the atoms' charges, and gives any maximum of the density on a bond between two like atoms of a non-metal or metalloid to those atoms.", "Electrons between the atoms, as in an electride, count as an atom's unless the density has a maximum there.", "The values leave out spin–orbit coupling.", "The remaining notes are on the crystal's structure and ground state.", "r²SCAN can give a metal moments that are too large, or that the real one lacks, and can choose the wrong order."], "structure": {"cell": {"a": 7.904, "c": 11.179}, "sites": [["Cu", "4c", 0.2531, 0.2531, 0.375], ["Mn", "4a", 0, 0.2503, 0], ["Fe", "4b", 0.5, 0.2511, 0], ["Te", "8d", 0.0128, 0.255, 0.7535], ["Te", "8d", 0.255, 0.4879, 0.9908]], "relaxed_in": "r²SCAN", "starting_structure": "a calculated one from the Open Quantum Materials Database"}, "values": {"mean_charges_e": {"Cu": 0.21, "Mn": 0.91, "Fe": 0.64, "Te": -0.44}, "charges_of_unlike_sites_e": {"Te1": -0.47, "Te2": -0.41}, "mean_basin_volumes_Å3": {"Cu": 16.9, "Mn": 12.7, "Fe": 12.7, "Te": 33.1}}, "ground_state": {"method": "r²SCAN", "program": "our DFT code", "energy_above_hull_meV_per_atom": 54, "magnetic_order": "ferromagnetic"}, "run_times": {"this_property": ["Our DFT code, r²SCAN single point with Bader charges (28 atoms, 150 k-points, spin-polarised): 8.7 min on 16 vCPUs (Intel Xeon)."]}}